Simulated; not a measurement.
{"formula": "NaNiPdO4", "space_group": "Imma", "property": "refractive index and optical absorption", "method": {"name": "r²SCAN+U by independent particles, moved to HSE06's gap, without excitons, local fields, phonons or spin–orbit coupling", "program": "dft", "known_error": "We have no test on magnets, and in our tests on 54 other crystals with direct gaps over 1.2 eV, it missed the refractive index measured below the gap by 3% on average."}, "notes": ["HSE06 can hold up moments and open a false gap in a compound that is really a metal, as many with one d electron or a mixed valence are.", "The onsets share the error of HSE06's gap. In our tests on 44 magnetic insulators of 3d metals, HSE06 missed the measured gap, mostly an edge of absorption, by 0.7 eV on average, and was usually too wide.", "Coordinates of k are in the reciprocal axes of the conventional cell.", "The remaining notes are on the crystal's structure and ground state.", "In our tests on oxides, the gap in r²SCAN with a U missed measured ones by 0.5 eV on average, and was about as often too wide as too narrow.", "r²SCAN+U can choose the wrong magnetic order, or give one to a crystal that really has none."], "caution": "Some of these results are doubtful; see the notes after them.", "structure": {"cell": {"a": 5.811, "b": 6.185, "c": 8.839}, "sites": [["Na", "4e", 0, 0.25, 0.6478], ["Ni", "4c", 0.25, 0.25, 0.25], ["Pd", "4a", 0, 0, 0], ["O", "8h", 0, 0.0494, 0.2248], ["O", "8i", 0.2202, 0.25, 0.0108]], "relaxed_in": "r²SCAN+U (U = 2.4 eV on Ni)", "starting_structure": "a calculated one from the Alexandria database"}, "values": {"refractive_index_at_long_wavelengths": 2.49, "electronic_permittivity": 6.22, "refractive_index_at_589_nm": 2.78, "refractive_index_at_589_nm_by_polarisation": {"along a": 2.85, "along b": 2.87, "along c": 2.61}, "birefringence_at_long_wavelengths": 0.254, "birefringence_at_589_nm": 0.255, "abbe_number": null, "onset_of_direct_absorption_at_1_per_μm_eV": 2.3, "onset_above_band_gap_eV": 0.39, "onset_of_direct_absorption_at_10_per_μm_eV": 2.81, "direct_absorption_at_589_nm_per_μm": 0.13, "efficiency_of_an_ideal_solar_cell_0.5_μm_thick_by_direct_absorption_percent": 14.5}, "ground_state": {"method": "r²SCAN+U", "program": "dft", "energy_above_hull_meV_per_atom": 42, "magnetic_order": "ferromagnetic", "kind_of_order_is_decided_in_this_method": false}, "notes_on_the_results": {"notes": ["Every transition is moved up by 1.64 eV, which makes the least direct gap 2.10 eV, as in HSE06. The band gap in HSE06 is 1.91 eV, and without phonons nothing is absorbed between the two.", "The transition across r²SCAN+U's least direct gap, at the zone-boundary point k = (0.5, 0, 0.5), is forbidden or nearly so: its Kane energy 2|p|²/m is under 0.01 eV. No transition at that point up to 3.0 eV higher has a mean Kane energy of 1 eV.", "The polarisations' onsets lie close together: their spread, from where one reaches 1 per μm to where all do, is 0.07 eV.", "Up to 9 eV, the mean ε₂, smoothed by 0.1 eV, has peaks of 4.0 at 3.2 eV, 11 at 5.2 eV and 3.2 at 8.5 eV.", "Light of 589 nm lies above the direct gap, so the index there is the real part of a complex one, which we haven't tested and which can change fast with the wavelength. The mean index rises by 0.1354 from 656 to 486 nm, for an Abbe number of 13.1, which doesn't count, since the crystal absorbs at or near those wavelengths.", "Sunlight (AM1.5G) offers 16.8 mA/cm² above the band gap of 1.91 eV, of which a film 500 nm thick on a mirror, with no reflection at its front, absorbs 9.9 by direct transitions. With only the radiative loss of a perfect absorber with that gap, a film's efficiency would be 14.5%. That is as uncertain as the absorption near the edge.", "The shift exceeds the gap that it corrects, so the strength of the absorption near the edge is uncertain. Where that absorption is strong, the index is uncertain too, even at long wavelengths. In a magnet one shift for all transitions is crude, and those within an ion's own shell, which colour many such crystals, are missing.", "The remaining notes are on the crystal's structure and ground state.", "The magnetic order is undecided, since the lowest states are too close to rank with confidence.", "The gap depends on the order: in r²SCAN+U and on the same k-points, another state, with opposed spins and no net moment, has a gap that is 0.19 eV wider."]}, "run_times": {"this_property": ["HSE06 single point with band energies (14 atoms, 48 k-points, bands at 4 k-points, spin-polarised): 53 s on 16 vCPUs (Intel Xeon).", "r²SCAN+U single point with independent-particle optics (14 atoms, 320 k-points, 80-point k-mesh for the optics, 128 bands, k·p interpolation between the k-points, spin-polarised): 58 s on 16 vCPUs (Intel Xeon).", "r²SCAN+U single point with independent-particle optics (14 atoms, 320 k-points, 1 k-point for the optics, 37 empty bands, spin-polarised): 46 s on 16 vCPUs (Intel Xeon).", "Together these used 42 vCPU-minutes."]}}